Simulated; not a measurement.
{"formula": "Na2Mg2FeH8", "space_group": "Pbam", "property": "lattice thermal conductivity", "of": {"temperature_K": 300}, "method": {"name": "the phonons' Boltzmann equation with three-phonon, four-phonon and isotope scattering, and wave-like tunnelling between branches, on forces from r²SCAN", "program": "The DFT code, and phono3py 4.13, with our own scripts for the force constants, the four-phonon rates and the isotopes' scattering", "known_error": "In our test of r²SCAN near 300 K on 44 crystals that are bonded in three dimensions, it lay typically 13% above single crystals' measured values and 50% above polycrystals', and one in ten was off by a factor of 2. None of those was a metal or a magnet, or held hydrogen. Our first tests had four-phonon rates from the quartic constants alone. With this record's method, on r²SCAN's or r²SCAN+rVV10's forces from the DFT code, 68 crystals' conductivities near 300 K lay a median of 12% above their measured values, and missed them by a factor of 1.3 on average. Most of those have no molecular ion."}, "notes": ["The crystal is taken as perfectly ordered, and any mixing of its elements on one kind of site, as in a solid solution, would usually lower the conductivity, and greatly if their masses differ widely.", "The conductivity is a mean over directions, for the perfect lattice as it is at 0 K, whether or not that survives to this temperature.", "The force constants were fitted to the forces in 54 randomly displaced supercells, with Born charges found by perturbation theory with r²SCAN.", "The strongest bonds set the cubic forces' share, which says little of a loosely held atom.", "The carriers' medians are weighted by the heat that each mode carries, and that of the free path needn't be the product of the other two. These medians follow whichever modes still carry the heat, so more scattering can raise them.", "Branches are counted from the lowest at each wavevector.", "The phonons' mesh has 243 wavevectors, and a listed mode's share of the heat is that of all its equivalent wavevectors together. The modes nearest Γ also stand for the longer waves that the mesh misses, so their shares, and those of the lowest frequencies, depend on the mesh. The four-phonon rates are sampled at random, so the lifetime and share of a mode that is scattered mostly that way can be far off.", "Tunnelling between branches is in the conductivity, and is left out of the shares of the heat and of the medians.", "Hydrogen's zero-point motion is large, and its effect on the force constants is left out. In our test, r²SCAN gave LiH 1.5 times its measured conductivity, and NaH 3 times a pressed pellet's.", "Wavevectors q are in the reciprocal axes of the conventional cell.", "The remaining notes are on the crystal's structure and ground state.", "The gap in r²SCAN is typically 20 to 30% too narrow, by our tests."], "structure": {"cell": {"a": 5.243, "b": 10.894, "c": 4.435}, "sites": [["Na", "4g", 0.0007, 0.3598, 0], ["Mg", "4h", 0.0371, 0.129, 0.5], ["Fe", "2a", 0, 0, 0], ["H", "4g", 0.0336, 0.1454, 0], ["H", "4h", 0.1449, 0.7191, 0.5], ["H", "8i", 0.216, 0.9882, 0.2436]], "relaxed_in": "r²SCAN", "starting_structure": "a calculated one from the Materials Cloud three-dimensional crystals database, as copied in the data set Massive Atomic Diversity"}, "values": {"conductivity_W_per_m_K": 5.4, "conductivity_by_axis_W_per_m_K": {"a": 5.5, "b": 4.0, "c": 6.5}, "isotopically_pure_conductivity_W_per_m_K": 5.4, "conductivity_in_100_nm_grains_W_per_m_K": 4.0, "conductivity_by_axis_within_one_100_nm_grain_W_per_m_K": {"a": 4.0, "b": 3.0, "c": 4.8}, "frequency_below_which_heat_is_carried_in_100_nm_grains_cm-1": {"50%": 93, "90%": 276}, "percent_of_heat_by_the_lowest_three_branches_in_100_nm_grains": 53, "lattice_thermal_diffusivity_mm2_per_s": 2.5, "isochoric_heat_capacity_MJ_per_m3_K": 2.18, "heat_carriers": {"median_free_path_nm": 26, "median_speed_km_per_s": 3.6, "median_lifetime_ps": 7.3, "percent_of_heat_capacity_that_carries_half_the_heat": 1.1}, "frequency_below_which_heat_is_carried_cm-1": {"50%": 77, "90%": 233}, "percent_of_heat_by_frequency_cm-1": {"0 to 50": 23, "50 to 100": 44, "100 to 150": 13, "150 to 200": 7, "200 to 250": 5, "250 to 300": 3, "300 to 350": 1, "over 350": 5}, "percent_of_heat_by_branch": {"1": 23, "2": 22, "3": 18, "4": 3, "5": 7, "6": 1, "7 to 78": 26}, "modes_that_carry_the_most_heat": [{"branch": 3, "at": "q = (0, 0, 1/9)", "equivalent_wavevectors": 2, "frequency_cm-1": 64, "speed_km_per_s": 7.2, "lifetime_ps": 15, "percent_of_heat": 3.8}, {"branch": 3, "at": "q = (1/9, 0, 1/9)", "equivalent_wavevectors": 4, "frequency_cm-1": 71, "speed_km_per_s": 6.5, "lifetime_ps": 11, "percent_of_heat": 3.6}, {"branch": 1, "at": "q = (1/9, 0, 0)", "equivalent_wavevectors": 2, "frequency_cm-1": 26, "speed_km_per_s": 3.6, "lifetime_ps": 69, "percent_of_heat": 3.3}, {"branch": 3, "at": "q = (1/9, 0, 0)", "equivalent_wavevectors": 2, "frequency_cm-1": 42, "speed_km_per_s": 5.8, "lifetime_ps": 23, "percent_of_heat": 2.8}, {"branch": 1, "at": "q = (0, 0, 1/9)", "equivalent_wavevectors": 2, "frequency_cm-1": 31, "speed_km_per_s": 3.7, "lifetime_ps": 40, "percent_of_heat": 2.6}, {"branch": 2, "at": "q = (0, 0, 1/9)", "equivalent_wavevectors": 2, "frequency_cm-1": 40, "speed_km_per_s": 4.6, "lifetime_ps": 23, "percent_of_heat": 2.4}, {"branch": 2, "at": "q = (0, 1/3, 0)", "equivalent_wavevectors": 2, "frequency_cm-1": 47, "speed_km_per_s": 4.3, "lifetime_ps": 19, "percent_of_heat": 2.3}, {"branch": 5, "at": "q = (0, 1/3, 1/9)", "equivalent_wavevectors": 4, "frequency_cm-1": 92, "speed_km_per_s": 6.3, "lifetime_ps": 5.6, "percent_of_heat": 2.0}], "heat_capacity_weighted_anharmonic_linewidth_percent_of_frequency": 3.3, "cubic_forces_at_classical_thermal_displacements_percent_of_harmonic": 20, "four_phonon_percent_of_heat_carrying_phonons_scattering": 16, "tunnelling_percent_of_conductivity": 6}, "ground_state": {"method": "r²SCAN", "program": "dft", "energy_above_hull_meV_per_atom": 0, "magnetic_order": "none"}, "notes_on_the_results": {"notes": ["The isotopes' scattering is by Tamura's formula, with each atom's density of modes from our own sum over 12,820 wavevectors, in place of phono3py's widths.", "The four-phonon rates are our own sum of the golden rule. Beside the quartic constants, their amplitude has the cubic ones in second order, which cancel much of the quartic term where stiff bonds swing.", "Resonances, which the three-phonon rates already count, are subtracted from the four-phonon ones, and a rate that then falls below zero is set to zero.", "The conductivity along b may not be converged, since the mesh of phonons has no more wavevectors along b than the coarser one that checks it.", "The conductivity would be 21% higher without four-phonon scattering, and unchanged in the relaxation-time approximation.", "Our own correction for the longest sound waves, which phono3py's mesh samples poorly, gives 15% of the conductivity.", "The grains' walls are taken to scatter every phonon. The conductivity in grains includes 0.33 W/(m K) of tunnelling, which was calculated again with the walls' scattering added to the modes' widths. The values by axis within one grain include tunnelling.", "Tunnelling isn't calculated again for the mean values without four-phonon scattering and with one isotope of each element, but is held at 0.33 W/(m K).", "By the fitted force constants, the lowest optical mode at Γ is 92 cm⁻¹, moving the atoms mostly along a, with 43% of its kinetic energy on Fe, 31% on Na and 21% on Mg; and the lowest mode of the waves that double the cell, at q = (0, 1/2, 0), is 54 cm⁻¹, moving the atoms mostly along a, with 34% of its kinetic energy on Fe, 32% on Mg and 28% on Na. A mode can be low because its atoms are heavy, so these shares needn't show which atom is held most loosely.", "A separate calculation of its harmonic spectrum, by frozen waves, found no imaginary mode at its own wavevectors."]}, "run_times": {"this_property": ["Drawing of randomly displaced supercells: 2 s on 4 vCPUs (AMD EPYC).", "r²SCAN single point, 58 runs: from 10 s (104 atoms, 12 k-points) to 34 s (78 atoms, 36 k-points) on 16 vCPUs (AMD EPYC), summing to 15 min.", "r²SCAN DFPT permittivity and Born charges with their ground state (26 atoms, 60 k-points, further k-points of its own for the field's response): 12 s on 16 vCPUs (AMD EPYC).", "phono3py and our own script, phonon Boltzmann transport with three-phonon scattering and randomly sampled four-phonon processes, after a fit of force constants to given forces (26 atoms, 243 three-phonon q-points): 26 min on 16 vCPUs (AMD EPYC).", "Together these used 11 vCPU-hours."]}}